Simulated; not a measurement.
{"formula": "LaNi12B6", "space_group": "Cmc2_1", "property": "a calculation that gave no result", "of": "relaxed structure and ground state", "method": {"name": "LAK", "program": "VASP 6.6.1", "in_general": "The crystal is relaxed with density functional theory in VASP, a plane-wave PAW code, using LAK, a meta-GGA functional, with spin. DFT starts from a learned potential's guess (PET-MAD or PET-OMat) where that lies near the starting structure, and from the starting structure too where the guess goes far. A few collinear magnetic orders are tried wherever a moment survives, and the relaxation keeps the starting symmetry unless such an order lowers it. All this is at 0 K, for perfectly ordered crystals, without zero-point energy, spin–orbit coupling, a Hubbard U or long-range dispersion forces. VASP gives the energies, forces and stresses, and our own optimiser moves the atoms and the cell, with the stress corrected for the finite cutoff."}, "notes": ["Its times may leave out other runs that it had begun."], "structure": {"relaxed_in": null, "starting_structure": "a measured one from the Crystallography Open Database", "before_relaxation": {"space_group": "Cmc2_1", "cell": {"a": 9.598, "b": 7.414, "c": 11.075}, "sites": [["La", "4a", 0, 0.1672, 0], ["Ni", "4a", 0, 0.2219, 0.3993], ["Ni", "4a", 0, 0.4324, 0.5837], ["Ni", "8b", 0.1322, 0.0126, 0.2455], ["Ni", "8b", 0.1316, 0.3267, 0.7647], ["Ni", "8b", 0.133, 0.3425, 0.225], ["Ni", "8b", 0.182, 0.1872, 0.5621], ["Ni", "8b", 0.1919, 0.4661, 0.4317], ["B", "4a", 0, 0.167, 0.667], ["B", "4a", 0, 0.486, 0.34], ["B", "8b", 0.205, 0.197, 0.376], ["B", "8b", 0.216, 0.457, 0.614]]}}, "notes_on_the_results": {"notes": ["It was stopped before it finished."]}, "run_times": {"this_calculation": ["The learned potential PET-OMat, first guess at the structure, which DFT may not use (38 atoms): 15 s on 4 vCPUs (AMD EPYC).", "VASP, LAK single point (38 atoms, 16 k-points, spin-polarised, light settings): 71 min on 16 vCPUs (AMD EPYC).", "The learned potential PET-OMat, finite-difference Hessian to precondition DFT's relaxation (38 atoms): 12 s on 4 vCPUs (AMD EPYC).", "VASP, LAK relaxation, unfinished (38 atoms, 48 k-points): 6.0 h on 16 vCPUs (AMD EPYC).", "Together these used 115 vCPU-hours."]}}